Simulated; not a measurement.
{"formula": "C11H10O3", "space_group": "P2_1", "property": "point defect", "of": {"defect": "C vacancy", "site": ["C", "2a", 0.0067, 0.0001, 0.0682]}, "method": {"name": "HSE06 supercell at one k-point, with the atoms held where r²SCAN+rVV10 left them after a search in PBEsol, and corrected for its size", "program": "VASP 6.6.1, with our DFT code for the band gap and the permittivities, and pydefect 0.10.1 for the correction"}, "notes": ["Only the nearest neighbours are listed, so longer bonds may be left out.", "The remaining notes are on the crystal's structure and ground state.", "In a crystal of molecules, the gap in r²SCAN+rVV10 was typically 35 to 45% narrower than by G₀W₀ in our tests."], "caution": "Some of these results are doubtful; see the notes after them.", "values": {"host_band_gap_eV": 2.65, "stable_charges": [0], "transition_levels": []}, "structure": {"cell": {"a": 7.107, "b": 6.103, "c": 10.294, "beta": 99.34}, "sites": [["C", "2a", 0.0067, 0.0001, 0.0682], ["C", "2a", 0.0017, 0.5, 0.7923], ["C", "2a", 0.058, 0.5159, 0.5076], ["C", "2a", 0.0956, 0.5032, 0.3801], ["C", "2a", 0.1714, 0.481, 0.75], ["C", "2a", 0.2097, 0.9963, 0.0342], ["C", "2a", 0.2024, 0.4715, 0.615], ["C", "2a", 0.2764, 0.4428, 0.3565], ["C", "2a", 0.3842, 0.4126, 0.5898], ["C", "2a", 0.3901, 0.9841, 0.8632], ["C", "2a", 0.4201, 0.3972, 0.4616], ["H", "2a", -0.0144, 0.5377, 0.297], ["H", "2a", 0.0834, 0.0607, 0.4752], ["H", "2a", 0.1325, 0.0081, 0.2744], ["H", "2a", 0.2981, 0.4667, 0.8247], ["H", "2a", 0.301, 0.4314, 0.2555], ["H", "2a", 0.3592, 0.9915, 0.7563], ["H", "2a", 0.4794, 0.1216, 0.9023], ["H", "2a", 0.4607, 0.8304, 0.8955], ["H", "2a", 0.4389, 0.8506, 0.5556], ["H", "2a", 0.4966, 0.3815, 0.6723], ["O", "2a", 0.1309, 0.4998, 0.0206], ["O", "2a", 0.2066, 0.9955, 0.9054], ["O", "2a", 0.3533, 0.9928, 0.116]], "relaxed_in": "r²SCAN+rVV10", "starting_structure": "a measured one from the Crystallography Open Database"}, "ground_state": {"method": "r²SCAN+rVV10", "program": "our DFT code", "energy_above_hull_meV_per_atom": 234, "magnetic_order": "none"}, "notes_on_the_results": {"notes": ["Charges from +2 to −2 were calculated, in a supercell of 96 atoms whose images lie 9.4 Å apart. There, at one mean-value k-point, away from Γ, VASP relaxed 15 defect structures with PBEsol, and then, with r²SCAN+rVV10, the best at each charge that the defect held. A relaxation stops, often at its first step in the second functional, once it is predicted to gain under 4 meV more in the first or 8 meV in the second, and that gain is counted. One that runs out of steps may have up to 50 meV left. The size correction (after Kumagai and Oba) uses a static permittivity of 3.2 to 5.3 by axis. Of three sites it is on the one that is lowest at a charge of 0, by 0.88 and 1.04 eV in PBEsol. Its other charges were started only there, and on another site its levels may differ. Of the eleven sites that C has, only three were calculated.", "VASP then ran HSE06 on two of the defect's structures and on the perfect cell, with the atoms held. Those are the states that were stable in r²SCAN or might become so, and the hybrid hasn't tested any other charge. The valence-band top is the perfect cell's highest level, moved by r²SCAN's step from its k-point to the true top, and the gap of 2.6 eV is HSE06's by our DFT code.", "The defect is neutral at every Fermi level, with no level found in the gap. No positive state was found to be stable in the gap (though the crossing (+1/0) lies only 0.10 eV inside the valence band). No negative state was found to be stable in the gap.", "Counting from the valence-band top, the study from r²SCAN+rVV10's energies, in the same gap, has no level in the gap.", "At a charge of 0, one O atom nearby moves 1.3 Å, into the empty site, and then has 2 C at 1.35 to 1.39 Å.", "At a charge of +1, HSE06 leaves a force of 0.8 eV/Å, net of any in the perfect cell, on an atom of a localised state that misses being stable by 0.10 eV, so that state might gain up to some tenths of an eV by relaxing.", "HSE06 often makes so wide a gap too narrow, by a few tenths of an eV or, in the widest, by over 2 eV, so levels may lie further from one edge or both than is given, and one just inside the true gap may be missed.", "The remaining notes are on the crystal's structure and ground state.", "Its volume ends 9% smaller and its cell's b ends 7% shorter than in the measured structure from which it began. The calculation leaves out thermal and zero-point expansion."], "on_the_method": {"known_error": "This sort of defect wasn't checked systematically, but donors' levels deeper than 0.1 eV were 0.3 eV from measured ones on average, and anion vacancies' 0.5 eV."}}, "run_times": {"this_property": ["Our DFT code, r²SCAN single point, 2 runs (48 atoms): 10 s (24 k-points) and 17 s (90 k-points) on 16 vCPUs (Intel Xeon).", "Our DFT code, r²SCAN single point with band energies, 3 runs (48 atoms): from 15 s (48 k-points, bands at 4 k-points) to 19 s (24 k-points, bands at 76 k-points) on 16 vCPUs, summing to 52 s.", "Our DFT code, HSE06 single point with band energies (48 atoms, 24 k-points, bands at 2 k-points): 8.4 min on 16 vCPUs (Intel Xeon).", "Our DFT code, r²SCAN DFPT Γ-point phonons, permittivity and Born charges with their ground state (48 atoms, 36 k-points, further k-points of its own for the field's response): 3.9 min on 16 vCPUs (Intel Xeon).", "pydefect, finite-size charge corrections, 12 runs: 2 s each on 4 vCPUs, summing to 24 s.", "Its runs, timed or not, include those on the perfect crystal, and the semilocal search for the defect's structures."]}}